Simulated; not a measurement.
{"formula": "Fe2Pt", "space_group": "C2/m", "property": "orbital make-up of the electronic states", "method": {"name": "r²SCAN, with Löwdin's projections of the states", "program": "our DFT code", "known_error": "In our tests on 61 crystals, our DFT code and VASP agreed within 0.05 eV on a centre and 1 point on a share nine times in ten, but another choice of orbitals often changes a share by 10 to 60% of itself, and typically moves a centre by 0.1 eV, or by 0.3 for an early metal's d and 0.7 for a metal's p."}, "notes": ["Our DFT code projects the states on free atoms' orbitals, made orthogonal by Löwdin's method, and our own script averages over energy, so counts and shares are approximate.", "A shell's centre is the mean energy of the middle 80% of its filled states, over all its element's atoms, and its marks are the means around their 10% and 90% points. Its count includes its share of the bonds, so a formally empty shell has one too.", "Energies are from the Fermi level, and states are counted down to −12 eV. A shell may have gaps between its marks, so its centre is a mean and needn't be a level. Weight in a distant band can pull a mark far out, and the centre too.", "Densities of states are of both spins, and are converged to about 5%, except beside narrow peaks and in dips. Those at the Fermi level are averaged over about 0.1 eV, so beside a steep edge they take in its tail.", "The rest of the states lies in shells that aren't named, such as most elements' outer s, or in no orbital, as between the atoms. Most metals' empty p shells aren't projected on, so their neighbours' counts and shares take in part of that weight.", "These states are calculated without spin–orbit coupling, which would split Pt 5d.", "The remaining notes are on the crystal's structure and ground state.", "r²SCAN puts the magnetic metals Cr, Fe and Co too low in energy beside many of their compounds, so one that has been made can seem unstable, most of all where that element is among its competing phases.", "r²SCAN can give a metal moments that are too large, or that the real one lacks, and can choose the wrong order."], "caution": "The crystal's structure or ground state is in some doubt; see the notes after the results.", "values": {"filled_shells": {"Fe 3d": {"electrons_per_atom": 6.6, "centre_eV": -3.05, "lower_mark_eV": -5.3, "upper_mark_eV": -0.8}, "Pt 5d": {"electrons_per_atom": 9.1, "centre_eV": -3.89, "lower_mark_eV": -5.9, "upper_mark_eV": -1.5}}, "states_at_the_fermi_level_per_eV_per_atom": 0.61, "mean_states_per_eV_per_atom_in_ranges_from_the_fermi_level": {"−1.5 to 0 eV": 0.94, "−0.3 to 0 eV": 0.75, "0 to 0.3 eV": 0.65, "0 to 1.5 eV": 0.76}, "shares_at_the_fermi_level_percent": {"Fe 3d": 68, "Pt 5d": 13, "the rest": 19}, "states_at_the_fermi_level_per_eV_per_atom_of_its_element": {"Fe 3d": 0.62, "Pt 5d": 0.25}}, "structure": {"cell": {"a": 8.542, "b": 3.619, "c": 5.457, "beta": 107.37}, "sites": [["Fe", "2a", 0, 0, 0], ["Fe", "2c", 0, 0, 0.5], ["Fe", "4i", 0.3349, 0, 0.1695], ["Pt", "4i", 0.3376, 0, 0.6781]], "relaxed_in": "r²SCAN", "starting_structure": "a calculated one from the Alexandria database"}, "ground_state": {"method": "r²SCAN", "program": "our DFT code", "energy_above_hull_meV_per_atom": 43, "magnetic_order": "ferromagnetic"}, "notes_on_the_results": {"notes": ["Within 1.5 eV of the Fermi level the density of states, per eV and atom and averaged over about 0.1 eV, is highest (1.30) at −1.20 eV. Within 1.5 eV of the Fermi level it is lowest (0.61) at +0.05 eV.", "The remaining notes are on the crystal's structure and ground state.", "The crystal's relaxation moved far from the starting structure.", "Another structure of this formula, one from Alexandria in space group I4_1/amd, lies 9 meV per atom below the crystal."]}, "run_times": {"this_property": ["Our DFT code, r²SCAN single point with density of states (6 atoms, 847 k-points, 5,200-point k-mesh for the density of states, spin-polarised): 1.8 min on 16 vCPUs (Intel Xeon)."]}}